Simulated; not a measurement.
{"formula": "La3Ga5NbO14", "space_group": "C2", "property": "electric field gradients and quadrupole couplings", "method": {"name": "r²SCAN", "program": "dft", "known_error": "In our tests on 74 crystals, none a known magnet or with a U, 83 quadrupole couplings lay typically 10% from the measured ones, but small ones can be far off, and in four salts with nearly degenerate d orbitals Fe's Mössbauer splittings were mostly 1.6 to 3 times too large."}, "notes": ["The gradients are for atoms at rest. Vzz is the tensor's principal value of largest size. A coupling is the size of eQVzz/h, for the isotope's tabulated quadrupole moment Q (Stone, IAEA, INDC(NDS)-0833, 2021). A site's number counts its element's sites in the structure's order.", "The gradients are those of the magnetic state, whose order, uneven filling of the orbitals or slight distortion can give a site a gradient or an asymmetry that the structure's symmetry forbids. Where it makes a site's atoms differ, the largest is given. An NQR line leaves out the hyperfine field of that order, which would split it.", "The remaining notes are on the crystal's structure and ground state.", "r²SCAN can choose the wrong magnetic order, or give one to a crystal that really has none."], "caution": "Some of these results are doubtful; see the notes after them.", "values": {"sites": {"La1": {"Vzz_1e21_V_per_m2": -9.91, "asymmetry": 0.1, "isotope": "139La", "quadrupole_coupling_size_MHz": 49.4, "highest_NQR_line_MHz": 10.6}, "La2": {"Vzz_1e21_V_per_m2": -7.96, "asymmetry": 0.52, "isotope": "139La", "quadrupole_coupling_size_MHz": 39.7, "highest_NQR_line_MHz": 8.26}, "Ga1": {"Vzz_1e21_V_per_m2": -4.04, "asymmetry": 0.28, "Vzz_axis": "at 29° to its shortest bond (to O)", "isotope": "69Ga", "quadrupole_coupling_size_MHz": 16.7, "highest_NQR_line_MHz": 8.46}, "Ga2": {"Vzz_1e21_V_per_m2": -5.23, "asymmetry": 0.6, "Vzz_axis": "at 24° to its shortest bond (to O)", "isotope": "69Ga", "quadrupole_coupling_size_MHz": 21.6, "highest_NQR_line_MHz": 11.4}, "Ga3": {"Vzz_1e21_V_per_m2": -5.67, "asymmetry": 0.19, "Vzz_axis": "towards a neighbouring O", "isotope": "69Ga", "quadrupole_coupling_size_MHz": 23.5, "highest_NQR_line_MHz": 11.8}, "Nb": {"Vzz_1e21_V_per_m2": -7.51, "asymmetry": 0.82, "isotope": "93Nb", "quadrupole_coupling_size_MHz": 58.1, "highest_NQR_line_MHz": 9.14}, "O1": {"Vzz_1e21_V_per_m2": 4.86, "asymmetry": 0.24, "isotope": "17O", "quadrupole_coupling_size_MHz": 3.01, "highest_NQR_line_MHz": 0.892}, "O2": {"Vzz_1e21_V_per_m2": -4.92, "asymmetry": 0.99, "isotope": "17O", "quadrupole_coupling_size_MHz": 3.05, "highest_NQR_line_MHz": 0.807}, "O3": {"Vzz_1e21_V_per_m2": 5.27, "asymmetry": 0.26, "isotope": "17O", "quadrupole_coupling_size_MHz": 3.26, "highest_NQR_line_MHz": 0.966}, "O4": {"Vzz_1e21_V_per_m2": 5.31, "asymmetry": 0.44, "isotope": "17O", "quadrupole_coupling_size_MHz": 3.29, "highest_NQR_line_MHz": 0.952}, "O5": {"Vzz_1e21_V_per_m2": 4.64, "asymmetry": 0.9, "isotope": "17O", "quadrupole_coupling_size_MHz": 2.87, "highest_NQR_line_MHz": 0.771}, "O6": {"Vzz_1e21_V_per_m2": 6.22, "asymmetry": 0.07, "isotope": "17O", "quadrupole_coupling_size_MHz": 3.85, "highest_NQR_line_MHz": 1.15}, "O7": {"Vzz_1e21_V_per_m2": -4.67, "asymmetry": 0.91, "isotope": "17O", "quadrupole_coupling_size_MHz": 2.89, "highest_NQR_line_MHz": 0.776}}}, "structure": {"cell": {"a": 14.369, "b": 8.181, "c": 5.2, "beta": 90.91}, "sites": [["La", "2a", 0, 0, 0], ["La", "4c", 0.2134, 0.3644, 0.9863], ["Ga", "2b", 0, 0.3339, 0.5], ["Ga", "4c", 0.1237, 0.6884, 0.5052], ["Ga", "4c", 0.1636, 0.0756, 0.4686], ["Nb", "2a", 0, 0.5877, 0], ["O", "4c", 0.0434, 0.7634, 0.7536], ["O", "4c", 0.0704, 0.1931, 0.3007], ["O", "4c", 0.0766, 0.4423, 0.7298], ["O", "4c", 0.1128, 0.5493, 0.2205], ["O", "4c", 0.1544, 0.8751, 0.3071], ["O", "4c", 0.1662, 0.0811, 0.8163], ["O", "4c", 0.2332, 0.6593, 0.6954]], "relaxed_in": "r²SCAN", "starting_structure": "a calculated one from the Materials Project"}, "ground_state": {"method": "r²SCAN", "program": "dft", "energy_above_hull_meV_per_atom": 44, "magnetic_order": "ferromagnetic", "kind_of_order_is_decided_in_this_method": false}, "notes_on_the_results": {"notes": ["By Löwdin's projections, Ga1's p orbital along the axis of Vzz holds 0.45 electrons, and the two across it 0.43 each on average; Ga2's p orbital along the axis of Vzz holds 0.45 electrons, and the two across it 0.43 each on average; Ga3's p orbital along the axis of Vzz holds 0.47 electrons, and the two across it 0.43 each on average. These counts move charge from anions to cations, so they compare only between sites with like neighbours, and to about 0.03 electron. In our tests an imbalance of under 0.2 electron followed the gradient poorly.", "Where the asymmetry is near 1, Vzz's sign and axis say little.", "The remaining notes are on the crystal's structure and ground state.", "The crystal's relaxation began in space group P321 with 23 atoms in the primitive cell, and didn't keep that symmetry.", "The magnetic order is undecided, since the lowest states are too close to rank with confidence.", "The gap depends on the order: in r²SCAN and on the same k-points, another state, with opposed spins and no net moment, has a gap that is 0.08 eV wider.", "Without a U, the gap in r²SCAN of a compound with moments on an open d shell can be several times too narrow."]}, "run_times": {"this_property": ["r²SCAN single point with electric field gradients (46 atoms, 72 k-points, spin-polarised): 2.8 min on 16 vCPUs (AMD EPYC).", "r²SCAN single point (46 atoms, 72 k-points, spin-polarised): 4.0 min on 16 vCPUs (AMD EPYC).", "Together these used 1.8 vCPU-hours."]}}